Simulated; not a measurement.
{"formula": "Rh2CrGa", "space_group": "I4/mmm", "property": "magnetocrystalline anisotropy and orbital moments", "method": {"name": "r²SCAN with spin–orbit coupling, in the projected form, by second variation, summed by tetrahedra", "program": "dft", "known_error": "On 20 ferromagnetic metals in our tests, given their measured structures and orders, it had the measured easy direction for 16 and the anisotropy constant within a factor of two for 10, but another order can reverse its sign. r²SCAN has no unique form for spins that can tilt. On 60 random magnets with small cells, in the DFT code but with smearing, older PAW data and coarser k-meshes, the spin–orbit part in its multicollinear form, which we trust less, differed from the projected form's by a median of 21%, and had the other sign for 6. In the projected form, second variation came within 10% of self-consistent runs for 56 of the 58 of those that had both."}, "notes": ["In the calculated order, spins are opposed in half of the Cr–Cr pairs at 4.08 Å and in half at 4.36 Å. The real crystal's pattern can be another.", "The anisotropy is for 0 K, and includes the dipolar energy. We haven't tested the orbital moments against measurements.", "The remaining notes are on the crystal's structure and ground state.", "r²SCAN can give a metal moments that are too large, or that the real one lacks, and can choose the wrong order."], "structure": {"cell": {"a": 4.076, "c": 6.538}, "sites": [["Rh", "4d", 0, 0.5, 0.25], ["Cr", "2a", 0, 0, 0], ["Ga", "2b", 0, 0, 0.5]], "relaxed_in": "r²SCAN", "starting_structure": "a calculated one from the Open Quantum Materials Database"}, "values": {"anisotropy_constant_MJ_per_m3": 0.9, "anisotropy_energy_meV_per_magnetic_atom": 0.31, "easy_axis": "[0 1 0.10]", "hard_axis": "[0 1 −4]", "direction_is_clear_of_the_k_point_error": true, "orbital_moments_μB": {"spins along [0 1 0.10]": {"Rh": 0.012, "Cr": 0.018}, "spins along a": {"Rh": 0.003, "Cr": 0.015}}}, "ground_state": {"method": "r²SCAN", "program": "dft", "energy_above_hull_meV_per_atom": 0, "magnetic_order": "antiferromagnetic"}, "notes_on_the_results": {"notes": ["Spin–orbit coupling is added to the collinear state by second variation. In r²SCAN the spin moments within atomic spheres are Cr ±2.76 μB.", "The easiest direction is [0 1 0.10]. Spins along a cost 0.306 meV per magnetic atom more, and along [0 1 −4], the hardest, 0.733. The barrier between the first two is K = 0.90 MJ/m³, to within about 0.03 from the k-points and how they are summed. The order has less symmetry than the crystal, and this is for the domain whose spins are reversed by the shortest step along b and kept by that along a.", "In meV per magnetic atom, the energy along a less that along [0 1 0.10] is made of +0.312 from spin–orbit coupling in second variation with smearing, +0.023 from removing the smearing and −0.030 from the dipolar fields between the atoms (without a sample's shape). Half the change in each element's spin–orbit energy is Rh +0.320, Cr −0.025, Ga +0.008. That splits what two elements cause together equally between them, and would add up to the first part if second order were exact.", "Orbital moments are means over a site's atoms, projected on orthogonalised (Löwdin) atomic orbitals, in second variation, and positive where parallel to the atom's spin.", "The dipolar part is summed over the spin density of the run without spin–orbit coupling. It leaves out each atom's field on itself, taking an atom to be all the points that lie nearest to it.", "In its projected form, r²SCAN sees the spin density only along the direction that is being tested, so a tilt of the spins away from that direction has no exchange field.", "The finest k-mesh has 3,000 points. The directions' energies are summed on it by tetrahedra, which have no smearing but converge more slowly with the k-mesh. The density, the spin and orbital moments and the elements' shares have a Gaussian smearing of 0.1 eV. The PAW data and the cutoff, of 528 eV, are the defaults of the DFT code."]}, "run_times": {"this_property": ["r²SCAN single point (8 atoms, 375 k-points, spin-polarised): 14 s on 4 vCPUs (Intel Xeon).", "NumPy and SciPy, dipolar sum over the spin density: 2 s on 4 vCPUs (Intel Xeon).", "r²SCAN single point with force-theorem magnetic anisotropy, continued from the converged state (8 atoms, 375 k-points, 3,000-point k-mesh for the non-self-consistent bands, spin-polarised): 4.9 min on 4 vCPUs (Intel Xeon).", "Together these used 21 vCPU-minutes."]}}